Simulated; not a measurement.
{"formula": "PaHBr6", "space_group": "P-1", "property": "refractive index and optical absorption", "method": {"name": "r²SCAN+rVV10 by independent particles, moved to HSE06's gap, without excitons, local fields, phonons or spin–orbit coupling", "program": "dft", "known_error": "In our tests on 54 crystals with direct gaps over 1.2 eV, it missed the refractive index measured below the gap by 3% on average, while Abbe numbers were about a quarter too high, and absorption near the edge was often only half the measured."}, "notes": ["The onsets share the error of HSE06's gap. In our three tests on gaps that end in an empty f level, HSE06 without spin–orbit coupling lay 0 to 1.1 eV above the measured optical gap.", "Coordinates of k are in the reciprocal axes of the conventional cell.", "The remaining notes are on the crystal's structure and ground state.", "Few compounds of Pa have been made, so a missing competing phase is likelier than usual.", "Where empty 5f levels set the gap, that in r²SCAN+rVV10 can be far narrower than a hybrid functional's, and we haven't tested it against measurement.", "With spin–orbit coupling a gap in r²SCAN+rVV10 is usually too narrow, so it needn't be nearer the real one than the gap without."], "caution": "Some of these results are doubtful; see the notes after them.", "values": {"refractive_index_at_long_wavelengths": 1.97, "electronic_permittivity": 3.88, "refractive_index_at_589_nm": 2.05, "refractive_index_at_589_nm_by_polarisation": {"at 39° from b": 1.9, "at 32° from a": 2.05, "at 51° from b": 2.18}, "birefringence_at_long_wavelengths": 0.244, "birefringence_at_589_nm": 0.279, "abbe_number": 16, "onset_of_direct_absorption_at_1_per_μm_eV": 3.47, "onset_above_band_gap_eV": 0.17, "onset_of_direct_absorption_at_10_per_μm_eV": 3.62, "direct_absorption_at_589_nm_per_μm": 0, "efficiency_of_an_ideal_solar_cell_0.5_μm_thick_by_direct_absorption_percent": 1.5}, "structure": {"cell": {"a": 6.769, "b": 6.909, "c": 7.349, "alpha": 86.94, "beta": 117.77, "gamma": 121.42}, "sites": [["Pa", "1a", 0, 0, 0], ["H", "1c", 0, 0.5, 0], ["Br", "2i", 0.1478, 0.4215, 0.2227], ["Br", "2i", 0.1496, 0.2316, 0.7385], ["Br", "2i", 0.4942, 0.1003, 0.2539]], "relaxed_in": "r²SCAN+rVV10", "starting_structure": "a calculated one from the Alexandria database"}, "ground_state": {"method": "r²SCAN+rVV10", "program": "dft", "energy_above_hull_meV_per_atom": 13, "magnetic_order": "none"}, "notes_on_the_results": {"notes": ["Every transition is moved up by 1.18 eV, which makes the least direct gap 3.33 eV, as in HSE06. The band gap in HSE06 is 3.29 eV, and without phonons nothing is absorbed between the two.", "The transition across r²SCAN+rVV10's least direct gap, at the zone-boundary point k = (0.5, 0, 0), is forbidden or nearly so: its Kane energy 2|p|²/m is under 0.01 eV. No transition at that point up to 3.0 eV higher has a mean Kane energy of 1 eV.", "Some polarisation reaches 1 per μm at 3.41 eV, and at 3.57 eV all of them do, a spread of 0.16 eV. The first polarisation lies at 39° from a and the last at 42° from b, 80° apart.", "Up to 10 eV, the mean ε₂, smoothed by 0.1 eV, has peaks of 1.1 at 3.7 eV, 4.2 at 4.2 eV and 7.6 at 6.8 eV.", "Local fields would lower the index and the absorption most for light polarised perpendicular to its chains. If p, d or f levels of Pa form a band edge, spin–orbit coupling mixes them, which can brighten a weak or forbidden transition, though not one that parity forbids, and can shrink the spread between polarisations. r²SCAN+rVV10 misplaces the f levels of Pa, so the transitions from or to them are unreliable.", "Spin–orbit coupling, which is left out, narrows the least direct gap by 0.19 eV, and may move the onsets by as much.", "The remaining notes are on the crystal's structure and ground state.", "The crystal's relaxation moved far from the starting structure."]}, "run_times": {"this_property": ["HSE06 single point with band energies (8 atoms, 48 k-points, bands at 7 k-points): 73 s on 16 vCPUs (AMD EPYC).", "r²SCAN+rVV10 single point with independent-particle optics (8 atoms, 80 k-points, 85 bands, k·p interpolation between the k-points): 43 s on 4 vCPUs (AMD EPYC).", "r²SCAN+rVV10 single point with independent-particle optics (8 atoms, 80 k-points, 1 k-point for the optics, 28 empty bands): 35 s on 4 vCPUs (AMD EPYC).", "Together these used 25 vCPU-minutes."]}}